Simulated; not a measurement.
{"formula": "RbPbFeBr5", "space_group": "C2/c", "property": "band gap", "method": {"name": "HSE06, without phonons or spin–orbit coupling, but for the values that name the coupling", "program": "dft", "known_error": "In our tests on 44 magnetic insulators of 3d metals, HSE06 missed the measured gap, mostly an edge of absorption, by 0.7 eV on average, and was usually too wide."}, "notes": ["HSE06's band edges were sought on its k-mesh, at points where the ground state's bands lie at or near their edges, and where its own levels pointed to a narrower gap. So a place that symmetry doesn't fix is usually taken from those bands, and is only rough.", "Excitations within a partly filled d shell can absorb light far below this gap.", "That is with the moments along c, and is only an estimate, since a magnet's band edges may be other states in the two methods.", "Coordinates of k are in the reciprocal axes of the conventional cell.", "The remaining notes are on the crystal's structure and ground state.", "r²SCAN+U+rVV10 can choose the wrong magnetic order, or give one to a crystal that really has none."], "structure": {"cell": {"a": 9.449, "b": 12.89, "c": 10.316, "beta": 113.09}, "sites": [["Rb", "4e", 0, 0.3598, 0.25], ["Pb", "4a", 0, 0, 0], ["Fe", "4e", 0, 0.6842, 0.25], ["Br", "4e", 0, 0.1033, 0.25], ["Br", "8f", 0.1265, 0.2118, 0.6264], ["Br", "8f", 0.1719, 0.4252, 0.948]], "relaxed_in": "r²SCAN+U+rVV10 (U = 2.5 eV on Fe)", "starting_structure": "a calculated one from the Alexandria database"}, "values": {"band_gap_eV": 3.34, "gap_type": "indirect", "valence_top_at": "near k = (0.21, 1, 0.13)", "conduction_bottom_at": "Γ", "least_direct_gap_eV": 3.5, "least_direct_gap_at": "near k = (0.16, 1, 0.06)", "band_gap_with_spin_orbit_eV": 3.21, "sizes_of_the_largest_moments_within_atomic_spheres_μB": {"Fe": 3.56}}, "ground_state": {"method": "r²SCAN+U+rVV10", "program": "dft", "energy_above_hull_meV_per_atom": 74, "band_gap_eV": 2.73, "band_gap_with_spin_orbit_eV": 2.6, "magnetic_order": "antiferromagnetic"}, "notes_on_the_results": {"notes": ["The gap with spin–orbit coupling is HSE06's, less the 0.13 eV that the coupling takes from the gap in r²SCAN+U+rVV10 on this structure."]}, "run_times": {"this_property": ["HSE06 single point with band energies (16 atoms, 18 k-points, bands at 6 k-points, spin-polarised): 2.3 min on 32 vCPUs (Intel Xeon)."]}}